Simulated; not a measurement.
{"series": "Loss of F from HfFₙCp₄₋ₙ as a radical, in the gas", "what_changes": "the number of F ligands, n", "about": "These values are gathered from the members' own records, and the series may have further members that aren't given here. A pair of members is compared in the methods that have both. The methods disagree on it if two put it in opposite orders, each by more than any stated margin, and it's otherwise too close to tell if one is within that margin. Signs are counted likewise. A percentage is null where the mean size is within the margin. Agreement between methods doesn't show that they're right.", "quantities": [{"quantity": "the reaction's enthalpy at 298 K, in kJ/mol", "methods_and_checks": ["Single points, in Gaussian bases, on PBE0-D3(BJ) structures, with shared vibrational and spin–orbit terms. CCSD(T) is in a triple-zeta basis, with MP2's correction to quadruple zeta. A member may never have been made. The check that follows covers only the members that are marked as within it. On 30 measured transition metals' bond enthalpies (nearly all to F, Cl or methyl, and none of them to Zr or Hf), ωB97M-V is off by a mean of 18 kJ/mol (4.8%), and passes the marks that were set beforehand."], "members": [{"member": "HfCp2F2", "ωB97M-V": 606.1, "PBE0-D3(BJ)": 586.8, "r²SCAN-D4": 603.7, "ωB97M(2)": 601.9, "CCSD(T)": 609.9}, {"member": "HfCpF3", "ωB97M-V": 650.8, "PBE0-D3(BJ)": 632.7, "r²SCAN-D4": 647.6, "ωB97M(2)": 646.7, "CCSD(T)": 656.6}, {"member": "HfF4", "ωB97M-V": 665.3, "PBE0-D3(BJ)": 648.9, "r²SCAN-D4": 662.4, "ωB97M(2)": 660.6, "CCSD(T)": 674.3}], "agreement": {"margin": 4.0, "all methods": {"on_each_member's_sign": {"agree": 3, "disagree": 0}, "on_each_pair's_order": {"agree": 3, "disagree": 0}}, "PBE0-D3(BJ) against ωB97M-V": {"on_each_member's_sign": {"agree": 3, "disagree": 0}, "on_each_pair's_order": {"agree": 3, "disagree": 0}, "mean_difference": -17.9, "mean_absolute_difference_as_percent_of_the_mean_size": 2.8, "mean_absolute_difference_in_changes_between_members_as_percent_of_their_mean_size": 4.9}, "r²SCAN-D4 against ωB97M-V": {"on_each_member's_sign": {"agree": 3, "disagree": 0}, "on_each_pair's_order": {"agree": 3, "disagree": 0}, "mean_difference": -2.83, "mean_absolute_difference_as_percent_of_the_mean_size": 0.4, "mean_absolute_difference_in_changes_between_members_as_percent_of_their_mean_size": 1.4}, "ωB97M(2) against ωB97M-V": {"on_each_member's_sign": {"agree": 3, "disagree": 0}, "on_each_pair's_order": {"agree": 3, "disagree": 0}, "mean_difference": -4.33, "mean_absolute_difference_as_percent_of_the_mean_size": 0.7, "mean_absolute_difference_in_changes_between_members_as_percent_of_their_mean_size": 1.0}, "CCSD(T) against ωB97M-V": {"on_each_member's_sign": {"agree": 3, "disagree": 0}, "on_each_pair's_order": {"agree": 3, "disagree": 0}, "mean_difference": 6.2, "mean_absolute_difference_as_percent_of_the_mean_size": 1.0, "mean_absolute_difference_in_changes_between_members_as_percent_of_their_mean_size": 8.8}}}, {"quantity": "the length of the bond that breaks, in Å", "methods_and_checks": ["Relaxed in PBE0-D3(BJ), in the DFT code. On 33 measured gas-phase bond lengths, PBE0-D3(BJ) is off by a mean of 0.009 Å (0.5%), and passes the marks that were set beforehand."], "members": [{"member": "HfCp2F2", "PBE0-D3(BJ)": 1.93}, {"member": "HfCpF3", "PBE0-D3(BJ)": 1.905}, {"member": "HfF4", "PBE0-D3(BJ)": 1.887}]}]}